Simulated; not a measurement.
{"formula": "CsCuFeF6", "space_group": "P1", "property": "refractive index and optical absorption", "method": {"name": "r²SCAN+U by independent particles, moved to HSE06's gap, without excitons, local fields, phonons or spin–orbit coupling", "program": "dft", "known_error": "We have no test on magnets, and in our tests on 54 other crystals with direct gaps over 1.2 eV, it missed the refractive index measured below the gap by 3% on average."}, "notes": ["The onsets share the error of HSE06's gap. In our tests on 44 magnetic insulators of 3d metals, HSE06 missed the measured gap, mostly an edge of absorption, by 0.7 eV on average, and was usually too wide.", "The remaining notes are on the crystal's structure and ground state.", "r²SCAN+U can choose the wrong magnetic order, or give one to a crystal that really has none."], "caution": "Some of these results are doubtful; see the notes after them.", "structure": {"cell": {"a": 7.097, "b": 7.317, "c": 7.374, "alpha": 92.21, "beta": 117.95, "gamma": 118.06}, "sites": [["Cs", "1a", 0, 0, 0], ["Cs", "1a", 0.4981, 0.7308, 0.2691], ["Cu", "1a", 0.2495, 0.3631, 0.6362], ["Cu", "1a", 0.7474, 0.3629, 0.6361], ["Fe", "1a", 0.2484, 0.8624, 0.6363], ["Fe", "1a", 0.7483, 0.3628, 0.1362], ["F", "1a", 0.0027, 0.7086, 0.7044], ["F", "1a", 0.1236, 0.0533, 0.5662], ["F", "1a", 0.3753, 0.6737, 0.7073], ["F", "1a", 0.4956, 0.0178, 0.5694], ["F", "1a", 0.4977, 0.0521, 0.9442], ["F", "1a", 0.4985, 0.4285, 0.5685], ["F", "1a", 0.5032, 0.4322, 0.9837], ["F", "1a", 0.62, 0.2868, 0.3219], ["F", "1a", 0.8791, 0.4397, 0.9512], ["F", "1a", 0.992, 0.2921, 0.2878], ["F", "1a", 0.9979, 0.3013, 0.6985], ["F", "1a", 0.9987, 0.6739, 0.3282]], "relaxed_in": "r²SCAN+U (U = 2.5 eV on Fe)", "starting_structure": "a calculated one from the Materials Project"}, "values": {"refractive_index_at_long_wavelengths": 1.52, "electronic_permittivity": 2.31, "refractive_index_at_589_nm": 1.53, "refractive_index_at_589_nm_by_polarisation": {"at 57° from c": 1.51, "at 43° from c": 1.53, "at 5° from a": 1.56}, "birefringence_at_long_wavelengths": 0.048, "birefringence_at_589_nm": 0.054, "abbe_number": 44, "onset_of_direct_absorption_at_1_per_μm_eV": 4.04, "onset_above_band_gap_eV": 0.02, "onset_of_direct_absorption_at_10_per_μm_eV": 4.88, "direct_absorption_at_589_nm_per_μm": 0, "efficiency_of_an_ideal_solar_cell_0.5_μm_thick_by_direct_absorption_percent": 0.0}, "ground_state": {"method": "r²SCAN+U", "program": "dft", "energy_above_hull_meV_per_atom": 0, "magnetic_order": "antiferromagnetic"}, "notes_on_the_results": {"notes": ["Every transition is moved up by 2.96 eV, which makes the least direct gap 4.04 eV, as in HSE06. That is also its band gap, to within 0.02 eV.", "The transition across r²SCAN+U's least direct gap is forbidden or nearly so: its Kane energy 2|p|²/m is under 0.01 eV. No transition at that point up to 3.0 eV higher has a mean Kane energy of 1 eV.", "Some polarisation reaches 1 per μm at 4.04 eV, but from 4.24 to 4.42 eV none does, and only at 4.80 eV do they all. The first polarisation lies at 34° from b and the last nearly perpendicular to the ac plane, 74° apart. In between, the strongest absorption falls back to 0.00 per μm, at 4.34 eV.", "Up to 11 eV, the mean ε₂, smoothed by 0.1 eV, has 5 peaks, of which the lowest in energy and the most prominent are 0.74 at 5.0 eV, 0.78 at 6.2 eV, 1.5 at 8.3 eV and 1.1 at 9.5 eV.", "The shift exceeds the gap that it corrects, so the strength of the absorption near the edge is uncertain. Where that absorption is strong, the index is uncertain too, even at long wavelengths. In a magnet one shift for all transitions is crude, and those within an ion's own shell, which colour many such crystals, are missing.", "A weaker band lies below the main absorption, and the onset at 1 per μm may be either's.", "The remaining notes are on the crystal's structure and ground state.", "The crystal's structure is within 0.1 Å of space group C2/c.", "The crystal's relaxation began in space group Imma with 18 atoms in the primitive cell, and didn't keep that symmetry.", "The crystal has moments on Cu, which has no U, and in our tests on such compounds the gap in r²SCAN+U was typically a third of HSE06's."]}, "run_times": {"this_property": ["HSE06 single point with band energies (36 atoms, 18 k-points, bands at 7 k-points, spin-polarised): 2.0 min on 32 vCPUs (Intel Xeon).", "r²SCAN+U single point with independent-particle optics (36 atoms, 75 k-points, 308 bands, k·p interpolation between the k-points, spin-polarised): 14 min on 16 vCPUs (Intel Xeon).", "r²SCAN+U single point with independent-particle optics (36 atoms, 75 k-points, 1 k-point for the optics, 67 empty bands, spin-polarised): 3.9 min on 16 vCPUs (Intel Xeon).", "Together these used 5.7 vCPU-hours."]}}